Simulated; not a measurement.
{"material": "amorphous SiO₂/largely crystalline HfO₂ with an oxide layer of 50% Lu and 50% Nb, at 3.6×10¹⁴ cations/cm²", "family": "thinner and thicker dipole layers between amorphous silica and largely crystalline hafnia", "design": {"dopant": "Lu", "codopant": "Nb", "share": 50, "cations": 4}, "added_cations_1e14_per_cm2": {"Lu": 1.81, "Nb": 1.81}, "method": "Learned potentials made this structure. NEP89 quenched the two films, and PET-MAD relaxed them, and then, with every mass set to 25 u, melted the middle of the stack at 5000 K, held it at 3200 K for 4.5 ps, cooled it to 1400 K in 9 ps and then to 100 K, and relaxed it. r²SCAN at 500 eV (PAW, Γ point, dipole correction) then relaxed it for up to 12 steps, towards 0.12 eV/Å. Atoms tagged 0 stayed where the potentials put them, and those tagged 2 moved as one body. The undoped stacks' and crystalline oxides' values were calculated beforehand in the DFT code, with the same PAW files. A threshold shift is the vacuum step of a blank, which is the same stack with a layer of HfO₂, less this stack's. The blank's layer has as many cations as this one. What HSE06 adds to the blank is taken from a blank with eight. No cell was tested for whether bonds still join the silica to the hafnia.", "check_against_measurements": "At this dose the method failed its check. With La, Al and Y, mean shifts from the blank were 0.165 V off, where predicting no shift gives 0.166, though the three came out in the measured order. From the stack with no layer, which wasn't the check's zero, they were 0.05 V off. The measured values were interpolated or scaled from other doses, and the other elements and quantities are unchecked at this one. No measured shift was compared for Lu. No measured shift was compared for Nb.", "limits": "There is no silicon channel, gate metal or fixed charge, and the layer was put at the interface by hand. The potentials have no explicit long-range electrostatics. PET-MAD's energies favour large dipoles more than r²SCAN's do, so it probably exaggerates differences between layers. The slab's free faces can set its gap. The melt's height is fixed by an assumed volume for each oxide, which the added thickness mostly repeats.", "note": "This is one small glass. Its step scatters from glass to glass by 0.6 to 1.2 V, depending on the layer, so only the mean of many is a prediction. A state's shares are as the DFT code divides it among the atoms, and another division would give other shares.", "zero_of_the_shifts": "The blank only adds HfO₂ to HfO₂, which should shift nothing, yet its vacuum step lies 0.21 ± 0.05 V from that of the stack with no layer, for an unknown cause. So the zero of these shifts is unsure by about that much, and those from the blank were mostly more negative than the measured ones. This layer's mean shift is negative from the blank and positive from the stack with no layer, so the calculation doesn't show which way it moves a threshold.", "threshold_shift_of_all_cells_V": {"mean": -0.045, "standard_error": 0.076, "cells": 127, "mean_from_the_stack_with_no_layer": 0.175}, "r2SCAN": {"vacuum_step_hafnia_less_silica_eV": -1.581, "slab_gap_eV": 3.456, "highest_filled_state_shares": {"O": 0.92, "Si": 0.0, "Hf": 0.04, "Lu": 0.04, "Nb": 0.0}, "lowest_empty_state_shares": {"O": 0.31, "Si": 0.0, "Hf": 0.07, "Lu": 0.0, "Nb": 0.61}, "threshold_shift_V": 0.159, "largest_force_left_eV_per_angstrom": 0.086, "dopants": {"Lu": {"effective_coordination_number": 4.76, "oxygen_bond_angstrom": 2.137, "share_of_its_oxygens_on_Si": 0.3, "share_of_its_oxygens_on_Hf": 0.8}, "Nb": {"effective_coordination_number": 5.02, "oxygen_bond_angstrom": 1.936, "share_of_its_oxygens_on_Si": 0.27, "share_of_its_oxygens_on_Hf": 0.73}}, "Si_O_Si_bridges": 42, "oxygens_on_one_Si": 12, "O_O_bonds": 0}, "HSE06_on_that_structure": {"vacuum_step_hafnia_less_silica_eV": -1.675, "slab_gap_eV": 4.597}, "structure_from_the_learned_potentials": {"cell_angstrom": [10.5, 10.5, 28.0], "elements": "O Si Si Si O O O Si O O O O O O O Si O O Si Si O O Si O O Si O O Si O Si O Si O Si O O O Si O O O O O Si Si O O O Si O O O O Si O O Si O O O O O Si O Si O Si Si Si O O O O Hf O O O Hf Hf O Hf O Hf Hf O O Hf O O O O Hf O O O O Hf Hf O O O Hf O O Hf O O O O Hf O Hf Hf O O Hf Hf Hf O O O O O O O O O Hf O O Hf Hf Hf Hf O O O O Hf O O O O Lu O Nb O O O Nb O O Lu O O", "tags": "000101011001010100111011011100010111100000010000100101010111101011000101121212111112222212121112122222221121222112121211212212111121221211222111111111111111", "positions_angstrom": [[7.743, 0.365, 5.569], [9.655, 6.299, 8.188], [7.18, 1.645, 6.444], [8.45, 7.091, 11.032], [1.966, 5.513, 5.771], [2.647, 3.962, 9.714], [10.245, 7.582, 7.403], [2.29, 9.112, 10.307], [2.29, 0.174, 10.8], [6.762, 8.245, 5.375], [7.498, 1.3, 8.022], [10.182, 0.164, 10.633], [8.402, 5.485, 7.537], [7.208, 0.564, 15.416], [0.429, 5.288, 8.109], [10.334, 9.29, 11.493], [3.124, 0.401, 6.796], [3.268, 7.054, 7.533], [3.555, 7.454, 12.611], [5.804, 1.528, 15.273], [6.842, 7.162, 10.896], [9.973, 4.476, 5.818], [5.646, 6.065, 11.015], [2.436, 4.078, 12.425], [5.882, 6.712, 7.362], [9.759, 4.706, 12.304], [8.959, 8.504, 11.595], [7.101, 9.955, 10.083], [1.796, 0.036, 7.665], [5.55, 1.588, 6.245], [4.544, 6.226, 8.12], [0.918, 8.356, 10.704], [3.195, 3.532, 8.212], [9.164, 6.733, 9.642], [1.667, 3.843, 10.995], [6.162, 4.576, 11.267], [0.322, 4.765, 11.044], [1.057, 1.199, 8.56], [6.973, 10.341, 8.571], [4.412, 6.795, 5.235], [4.245, 4.676, 7.738], [9.366, 8.758, 5.383], [4.045, 2.17, 8.321], [4.671, 0.438, 15.0], [7.913, 9.271, 5.964], [8.308, 4.665, 6.14], [7.144, 5.593, 5.336], [2.264, 9.379, 8.711], [3.14, 9.569, 16.995], [2.872, 6.86, 5.956], [5.365, 10.351, 8.213], [4.728, 6.305, 9.706], [7.734, 9.245, 7.612], [3.458, 8.349, 11.157], [6.051, 6.814, 5.75], [1.006, 2.38, 10.993], [7.751, 3.126, 6.114], [7.512, 9.596, 14.594], [0.493, 9.581, 12.941], [4.775, 6.451, 12.314], [2.35, 6.526, 13.181], [1.903, 3.441, 7.2], [8.795, 5.993, 12.157], [0.908, 4.65, 6.677], [8.765, 3.429, 12.403], [1.853, 5.02, 13.653], [0.64, 10.018, 6.694], [0.274, 8.526, 6.203], [4.538, 0.976, 7.363], [0.995, 1.018, 10.202], [1.712, 7.989, 5.565], [7.055, 9.875, 13.115], [6.066, 5.72, 17.149], [2.155, 5.89, 20.944], [9.859, 2.422, 18.675], [10.128, 2.395, 20.737], [8.66, 5.716, 17.028], [2.156, 9.39, 20.946], [4.557, 2.427, 18.563], [4.657, 6.115, 18.514], [6.103, 2.739, 14.261], [6.776, 3.089, 12.398], [1.347, 0.504, 15.294], [3.622, 9.389, 22.344], [6.286, 0.646, 21.242], [7.401, 2.397, 20.944], [4.874, 5.895, 20.76], [6.286, 7.644, 21.242], [0.819, 4.074, 18.996], [4.917, 0.643, 22.716], [1.132, 5.855, 17.2], [7.732, 4.146, 22.761], [9.78, 9.318, 18.688], [5.788, 2.157, 16.842], [8.794, 7.535, 18.862], [7.399, 9.396, 20.947], [1.508, 8.005, 15.251], [3.622, 2.389, 22.344], [8.878, 2.394, 22.325], [10.171, 7.644, 22.691], [7.73, 0.647, 22.76], [10.127, 5.893, 20.737], [3.62, 5.889, 22.342], [4.873, 9.395, 20.761], [0.772, 7.661, 19.04], [1.914, 0.731, 17.303], [2.474, 7.639, 22.76], [8.338, 2.413, 17.231], [2.474, 4.139, 22.76], [4.917, 7.641, 22.717], [1.042, 0.639, 21.225], [3.11, 2.397, 17.014], [2.005, 7.753, 17.29], [1.042, 4.139, 21.222], [3.434, 0.728, 18.85], [2.473, 0.639, 22.765], [4.572, 8.905, 15.54], [8.878, 5.893, 22.324], [9.996, 5.891, 18.608], [0.638, 2.566, 17.006], [10.172, 4.141, 22.693], [0.572, 9.395, 17.117], [10.169, 0.644, 22.692], [4.917, 4.143, 22.718], [5.963, 7.659, 19.076], [4.874, 2.396, 20.761], [8.767, 0.662, 19.035], [5.959, 0.775, 19.126], [4.471, 9.449, 18.746], [3.367, 7.702, 18.916], [2.156, 2.388, 20.946], [7.41, 4.214, 17.565], [1.041, 7.64, 21.222], [8.877, 9.394, 22.324], [7.318, 0.61, 17.61], [7.4, 5.895, 20.945], [0.223, 4.908, 13.612], [5.976, 3.983, 19.052], [7.732, 7.644, 22.759], [6.286, 4.145, 21.243], [10.127, 9.394, 20.737], [8.342, 9.447, 17.27], [0.772, 0.736, 19.0], [6.588, 8.387, 15.214], [7.296, 7.558, 17.281], [4.023, 8.594, 13.634], [1.914, 4.019, 17.059], [8.762, 4.189, 19.044], [3.937, 7.185, 16.564], [5.967, 1.621, 11.556], [0.484, 9.459, 14.837], [5.739, 9.554, 17.238], [9.076, 9.24, 14.805], [5.777, 10.105, 11.597], [2.255, 4.502, 15.171], [3.452, 4.42, 18.271]]}, "structure_after_r2SCAN": {"cell_angstrom": [10.5, 10.5, 28.0], "elements": "O Si Si Si O O O Si O O O O O O O Si O O Si Si O O Si O O Si O O Si O Si O Si O Si O O O Si O O O O O Si Si O O O Si O O O O Si O O Si O O O O O Si O Si O Si Si Si O O O O Hf O O O Hf Hf O Hf O Hf Hf O O Hf O O O O Hf O O O O Hf Hf O O O Hf O O Hf O O O O Hf O Hf Hf O O Hf Hf Hf O O O O O O O O O Hf O O Hf Hf Hf Hf O O O O Hf O O O O Lu O Nb O O O Nb O O Lu O O", "tags": "000101011001010100111011011100010111100000010000100101010111101011000101121212111112222212121112122222221121222112121211212212111121221211222111111111111111", "positions_angstrom": [[7.743, 0.365, 5.569], [9.655, 6.299, 8.188], [7.18, 1.645, 6.444], [8.44, 7.212, 10.997], [1.966, 5.513, 5.771], [2.658, 4.009, 9.695], [10.245, 7.582, 7.403], [2.291, 9.206, 10.309], [2.285, 0.269, 10.776], [6.762, 8.245, 5.375], [7.498, 1.3, 8.022], [10.147, 0.281, 10.555], [8.402, 5.485, 7.537], [7.218, 1.223, 15.29], [0.429, 5.288, 8.109], [10.307, 9.455, 11.478], [3.124, 0.401, 6.796], [3.268, 7.054, 7.533], [3.655, 7.688, 12.57], [5.763, 2.09, 15.097], [6.833, 7.322, 10.859], [9.973, 4.476, 5.818], [5.65, 6.215, 10.985], [2.432, 4.359, 12.376], [5.882, 6.712, 7.362], [9.759, 4.832, 12.232], [8.973, 8.601, 11.616], [7.109, 10.007, 10.093], [1.796, 0.036, 7.665], [5.55, 1.588, 6.245], [4.544, 6.226, 8.12], [0.928, 8.482, 10.79], [3.195, 3.532, 8.212], [9.156, 6.817, 9.616], [1.672, 3.959, 10.972], [6.223, 4.74, 11.157], [0.31, 4.857, 10.965], [1.057, 1.199, 8.56], [6.973, 10.341, 8.571], [4.412, 6.795, 5.235], [4.245, 4.676, 7.738], [9.366, 8.758, 5.383], [4.045, 2.17, 8.321], [4.679, 0.96, 14.764], [7.913, 9.271, 5.964], [8.308, 4.665, 6.14], [7.144, 5.593, 5.336], [2.264, 9.379, 8.711], [3.18, 10.283, 16.877], [2.872, 6.86, 5.956], [5.365, 10.351, 8.213], [4.694, 6.392, 9.699], [7.734, 9.245, 7.612], [3.51, 8.487, 11.101], [6.051, 6.814, 5.75], [1.051, 2.472, 11.017], [7.751, 3.126, 6.114], [7.611, 10.264, 14.501], [0.459, 9.961, 12.873], [4.801, 6.587, 12.309], [2.364, 6.874, 13.124], [1.903, 3.441, 7.2], [8.751, 6.084, 12.097], [0.908, 4.65, 6.677], [8.816, 3.524, 12.337], [1.843, 5.365, 13.546], [0.64, 10.018, 6.694], [0.274, 8.526, 6.203], [4.538, 0.976, 7.363], [0.994, 1.12, 10.196], [1.712, 7.989, 5.565], [7.282, 10.557, 12.989], [6.108, 6.484, 17.019], [2.16, 6.661, 20.807], [9.841, 3.168, 18.54], [10.133, 3.166, 20.6], [8.715, 6.497, 16.894], [2.16, 10.161, 20.81], [4.565, 3.15, 18.423], [4.679, 6.863, 18.369], [6.036, 3.243, 14.025], [6.814, 3.214, 12.197], [1.395, 1.214, 15.138], [3.626, 10.16, 22.207], [6.29, 1.417, 21.106], [7.406, 3.168, 20.808], [4.878, 6.666, 20.623], [6.29, 8.415, 21.106], [0.837, 4.832, 18.864], [4.921, 1.414, 22.58], [1.15, 6.6, 17.064], [7.736, 4.917, 22.624], [9.801, 10.099, 18.555], [5.697, 2.727, 16.648], [8.823, 8.303, 18.752], [7.403, 10.167, 20.811], [1.748, 8.776, 15.13], [3.626, 3.16, 22.208], [8.883, 3.165, 22.188], [10.175, 8.416, 22.555], [7.735, 1.418, 22.623], [10.131, 6.664, 20.6], [3.625, 6.66, 22.205], [4.878, 10.166, 20.624], [0.789, 8.424, 18.917], [1.937, 1.449, 17.165], [2.478, 8.41, 22.624], [8.29, 3.182, 17.1], [2.478, 4.91, 22.623], [4.921, 8.412, 22.581], [1.046, 1.41, 21.088], [3.102, 3.118, 16.922], [2.036, 8.481, 17.197], [1.046, 4.91, 21.086], [3.436, 1.458, 18.727], [2.478, 1.41, 22.628], [4.59, 9.5, 15.399], [8.883, 6.664, 22.188], [10.021, 6.67, 18.476], [0.628, 3.283, 16.9], [10.176, 4.912, 22.556], [0.599, 10.099, 16.973], [10.174, 1.415, 22.556], [4.921, 4.914, 22.582], [5.976, 8.417, 18.946], [4.879, 3.167, 20.625], [8.759, 1.443, 18.904], [5.96, 1.516, 18.987], [4.493, 10.185, 18.606], [3.376, 8.448, 18.816], [2.161, 3.159, 20.81], [7.456, 5.008, 17.438], [1.045, 8.411, 21.086], [8.882, 10.165, 22.188], [7.307, 1.36, 17.47], [7.405, 6.666, 20.809], [0.224, 5.166, 13.518], [5.997, 4.716, 18.892], [7.736, 8.415, 22.622], [6.29, 4.916, 21.106], [10.131, 10.165, 20.6], [8.356, 10.216, 17.174], [0.766, 1.46, 18.855], [6.638, 9.074, 15.086], [7.335, 8.316, 17.172], [4.249, 8.891, 13.477], [1.912, 4.737, 16.993], [8.789, 4.966, 18.912], [3.973, 7.846, 16.509], [5.863, 1.81, 11.359], [0.569, 10.135, 14.743], [5.751, 10.246, 17.081], [9.156, 9.915, 14.816], [5.794, 10.304, 11.616], [2.253, 5.039, 15.105], [3.473, 5.156, 18.152]]}, "run_times": ["melt and quench of 2 cells with the learned potential PET-MAD, 64 runs (156 atoms): 2,317 to 8,830 s each on 4 vCPUs (AMD EPYC, Intel Xeon).", "r²SCAN relaxation, 128 runs (156 atoms): 82 to 700 s each on 16 vCPUs (AMD EPYC, Intel Xeon).", "HSE06 single point, 4 runs (156 atoms): 394 to 645 s each on 16 vCPUs (AMD EPYC, Intel Xeon)."]}